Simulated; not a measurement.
{"formula": "Ca2Pd3PtAs4", "space_group": "P-4m2", "property": "optical response and colour of a metal", "method": {"name": "r²SCAN", "program": "dft", "known_error": "In our tests on 21 metals, its reflectance near 633 nm missed the measured one by 4 percentage points in the median, but by 19 to 28 in copper, TiN and AuAl₂, and in an earlier test by 38 in VN."}, "notes": ["The spectrum is that of independent particles, without local fields or spin–orbit coupling. The free electrons' damping isn't calculated, but taken as 0.1 eV. The transitions between bands are smeared by 0.1 eV, and their lifetimes, which would smooth peaks and dips, are left out.", "A reflectance is a flat surface's at normal incidence, and the colour is that of its mirror reflection in daylight. They and ε are means over polarisations. The film is free-standing and has that mean ε, and the sunlight is AM1.5G. The sphere is far smaller than the wavelength, and a value for a range is a mean over photon energy.", "The lowest plasmon is taken as the first energy at which ε₁ rises through zero with an ε₂ under 2, or under 5 if that zero is sharp. The strongest peak of energy loss can lie far higher. Over 8 eV ε₁ often grazes zero, so the plasmon can be many eV wide, and another zero could have counted. Its energy hasn't been tested against measurement."], "structure": {"cell": {"a": 4.366, "c": 10.039}, "sites": [["Ca", "2g", 0, 0.5, 0.2497], ["Pd", "1a", 0, 0, 0], ["Pd", "2g", 0, 0.5, 0.626], ["Pt", "1b", 0.5, 0.5, 0], ["As", "1c", 0.5, 0.5, 0.5], ["As", "1d", 0, 0, 0.5], ["As", "2g", 0, 0.5, 0.8679]], "relaxed_in": "r²SCAN", "starting_structure": "a calculated one from the Alexandria database"}, "values": {"unscreened_plasma_energy_of_free_electrons_eV": 4.13, "least_unscreened_plasma_energy_over_polarisations_eV": 3.08, "polarisation_of_plasmon_and_onset": "across c", "lowest_plasmon_eV": 14.8, "interband_onset_eV": null, "reflectance_percent": {"450 nm": 31, "550 nm": 53, "633 nm": 64, "650 nm": 65}, "permittivity_at_633_nm": {"ε1": -7.8, "ε2": 9.6}, "interband_ε2": {"0.5 eV": 65, "0.75 eV": 55, "1 eV": 34, "1.25 eV": 30, "1.5 eV": 22, "2 eV": 9.0, "3 eV": 8.0, "5 eV": 6.6}, "plasmonic_quality_−ε1/ε2_at_633_nm": 0.81, "colour_CIELAB": {"L*": 78, "a*": 3, "b*": 24, "C*": 24}, "sunlight_absorbed_by_an_opaque_piece_percent": 39, "daylight_through_a_10_nm_film_percent": 48, "width_of_hyperbolic_range_eV": 0.0, "absorption_of_a_small_sphere_in_water_um2_per_um3": {"400 to 700 nm": 29, "700 to 1350 nm": 4.9}, "mean_interband_ε2_from_800_to_2500_nm": 41}, "ground_state": {"method": "r²SCAN", "program": "dft", "energy_above_hull_meV_per_atom": 93, "magnetic_order": "none"}, "notes_on_the_results": {"notes": ["The free electrons' plasma energy is 4.13 eV (4.6 across c and 3.1 along c). The plasmon is given for light polarised across c, where the crystal conducts best. That polarisation's ε₁ first rises through zero at 2.52 eV, but with an ε₂ of 5.4 that is too damped to count as a plasmon. The lowest zero that is sharp, or has little loss, is the plasmon at 14.80 eV.", "Up to 8 eV, the mean ε₂ of the transitions between bands has a local peak of 8.0 at 3.0 eV. For light polarised across c, the ε₂ of the transitions between bands is already over 1 at 0.3 eV, the lowest energy that is looked at, so no onset is given. A clear window, in which it stays under 1 just above the plasmon, is looked for only where the plasmon lies under 5 eV.", "At 633 nm, depending on the polarisation, it reflects 65% across c and 61% along c, a contrast of 4 points.", "Between 0.5 and 5 eV, a small sphere of it in water absorbs with its most prominent peak at 2.40 eV, where its cross-section for each volume is 40 μm² per μm³ and ε is −1.7 + 5.5i for the polarisation that absorbs most. By 5 eV that cross-section has risen further, to 52. The sphere's plasmon needs ε₁ near −3.5 and a small ε₂.", "From 7.58 eV to 7.98 eV, ε₁ is negative for one polarisation and positive for another, and that is the widest of several such stretches. But to count as hyperbolic it has to be larger in size than ε₂ in both, and no such range is 0.05 eV wide. Within that stretch it comes nearest at 7.88 eV, where ε is −2.1 + 6.1i across c and 0.89 + 6.5i along c."]}, "run_times": {"this_property": ["r²SCAN single point with independent-particle optics (10 atoms, 294 k-points, 147-point k-mesh for the optics, 164 bands, k·p interpolation between the k-points): 1.9 min on 4 vCPUs (AMD EPYC)."]}}